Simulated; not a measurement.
{"series": "Permittivity and gap: perovskite SrHfO₃ with 1 Mg for Hf in 8 formula units, made neutral, in the lowest arrangement found, stress-free", "what_changes": "what makes it neutral", "about": "These values are gathered from the members' own records, and the series may have further members that aren't given here. A pair of members is compared in the methods that have both. The methods disagree on it if two put it in opposite orders, each by more than any stated margin, and it's otherwise too close to tell if one is within that margin. Signs are counted likewise. A percentage is null where the mean size is within the margin. Agreement between methods doesn't show that they're right.", "quantities": [{"quantity": "1000 over the mean static permittivity", "methods_and_checks": ["DFT in VASP at 0 K, in small ordered cells, from structures that the learned potential PET-MAD proposed. Each functional has its own relaxations. A ferroelectric cell's permittivity is that of one frozen domain. So a dopant or strain that makes it more polar can lower it here, and yet raise it at room temperature, by bringing the Curie point nearer. No such permittivity has a check against measurements. Of the checks against measurements that bear on such cells, r²SCAN+rVV10 passed 2 and missed 1, as the members' records say. It missed the check of changes with doping and alloying. A doped cell is one arrangement in one shape of cell, either of which can decide the sign of a change."], "members": [{"member": "1 O vacancy", "note": "By formal charges, its ions' shifts give a polarisation in µC/cm² of 4.3 in r²SCAN+rVV10, 4.5 in PBEsol and 4.5 in the LDA.", "r²SCAN+rVV10": 40.1, "PBEsol": 37.9, "LDA": 40.9}, {"member": "1 W for Hf", "note": "As the cell repeats, its added W and Mg atoms form endless rows of sites under 4 Å apart.", "r²SCAN+rVV10": 28.9, "PBEsol": 26.3, "LDA": 30.1}, {"member": "2 La for Sr", "note": "As the cell repeats, its added La and Mg atoms form endless rows of sites under 4 Å apart. By formal charges, its ions' shifts give a polarisation in µC/cm² of 3.7 in r²SCAN+rVV10, 4.3 in PBEsol and 4 in the LDA.", "r²SCAN+rVV10": 37.5, "PBEsol": 35.0, "LDA": 37.2}, {"member": "2 Nb for Hf", "note": "As the cell repeats, its added Mg and Nb atoms form endless sheets of sites under 4 Å apart.", "r²SCAN+rVV10": 28.4, "PBEsol": 26.1, "LDA": 29.2}, {"member": "2 Ta for Hf", "note": "As the cell repeats, its added Mg and Ta atoms form endless sheets of sites under 4 Å apart.", "r²SCAN+rVV10": 32.1, "PBEsol": 29.6, "LDA": 32.2}], "agreement": {"margin": 0.5, "all methods": {"on_each_member's_sign": {"agree": 5, "disagree": 0}, "on_each_pair's_order": {"agree": 9, "disagree": 0, "too_close_to_tell": 1}}, "PBEsol against r²SCAN+rVV10": {"on_each_member's_sign": {"agree": 5, "disagree": 0}, "on_each_pair's_order": {"agree": 9, "disagree": 0, "too_close_to_tell": 1}, "mean_difference": -2.42, "mean_absolute_difference_as_percent_of_the_mean_size": 7.2, "mean_absolute_difference_in_changes_between_members_as_percent_of_their_mean_size": 3.1}, "LDA against r²SCAN+rVV10": {"on_each_member's_sign": {"agree": 5, "disagree": 0}, "on_each_pair's_order": {"agree": 9, "disagree": 0, "too_close_to_tell": 1}, "mean_difference": 0.52, "mean_absolute_difference_as_percent_of_the_mean_size": 1.9, "mean_absolute_difference_in_changes_between_members_as_percent_of_their_mean_size": 11.6}}}, {"quantity": "the permittivity between fields of ±1 MV/cm along the most polarisable axis", "methods_and_checks": ["DFT in VASP at 0 K, in small ordered cells, from structures that the learned potential PET-MAD proposed. Each functional has its own relaxations. For such cells it has no check against measurements. A doped cell is one arrangement in one shape of cell, either of which can decide the sign of a change."], "members": [{"member": "1 O vacancy", "r²SCAN+rVV10": 27.2, "PBEsol": 29.4, "LDA": 27.0}, {"member": "1 W for Hf", "note": "As the cell repeats, its added W and Mg atoms form endless rows of sites under 4 Å apart.", "r²SCAN+rVV10": 38.4, "PBEsol": 41.4, "LDA": 36.0}, {"member": "2 La for Sr", "note": "As the cell repeats, its added La and Mg atoms form endless rows of sites under 4 Å apart.", "r²SCAN+rVV10": 26.6, "PBEsol": 29.1, "LDA": 27.5}, {"member": "2 Nb for Hf", "note": "As the cell repeats, its added Mg and Nb atoms form endless sheets of sites under 4 Å apart.", "r²SCAN+rVV10": 37.1, "PBEsol": 40.3, "LDA": 35.8}, {"member": "2 Ta for Hf", "note": "As the cell repeats, its added Mg and Ta atoms form endless sheets of sites under 4 Å apart.", "r²SCAN+rVV10": 31.9, "PBEsol": 34.5, "LDA": 31.7}], "agreement": {"margin": 1.1, "all methods": {"on_each_member's_sign": {"agree": 5, "disagree": 0}, "on_each_pair's_order": {"agree": 8, "disagree": 0, "too_close_to_tell": 2}}, "PBEsol against r²SCAN+rVV10": {"on_each_member's_sign": {"agree": 5, "disagree": 0}, "on_each_pair's_order": {"agree": 8, "disagree": 0, "too_close_to_tell": 2}, "mean_difference": 2.7, "mean_absolute_difference_as_percent_of_the_mean_size": 8.4, "mean_absolute_difference_in_changes_between_members_as_percent_of_their_mean_size": 7.5}, "LDA against r²SCAN+rVV10": {"on_each_member's_sign": {"agree": 5, "disagree": 0}, "on_each_pair's_order": {"agree": 8, "disagree": 0, "too_close_to_tell": 2}, "mean_difference": -0.64, "mean_absolute_difference_as_percent_of_the_mean_size": 3.1, "mean_absolute_difference_in_changes_between_members_as_percent_of_their_mean_size": 23.0}}}, {"quantity": "the gap, in eV", "methods_and_checks": ["DFT in VASP at 0 K, in small ordered cells, from structures that the learned potential PET-MAD proposed. Each functional has its own relaxations, but for the hybrids and any G₀W₀, which are on the r²SCAN+rVV10 structures. Of the checks against measurements that bear on such cells, HSE06 passed 1 and missed none, as the members' records say. A doped cell is one arrangement in one shape of cell, either of which can decide the sign of a change."], "members": [{"member": "1 O vacancy", "r²SCAN+rVV10": 3.38, "PBEsol": 3.05, "LDA": 3.09, "HSE06": 4.46, "dielectric-dependent hybrid": 5.03}, {"member": "1 W for Hf", "note": "As the cell repeats, its added W and Mg atoms form endless rows of sites under 4 Å apart.", "r²SCAN+rVV10": 2.55, "PBEsol": 2.25, "LDA": 2.19, "HSE06": 3.57, "dielectric-dependent hybrid": 4.09}, {"member": "2 La for Sr", "note": "As the cell repeats, its added La and Mg atoms form endless rows of sites under 4 Å apart.", "r²SCAN+rVV10": 4.59, "PBEsol": 4.02, "LDA": 3.98, "HSE06": 5.74, "dielectric-dependent hybrid": 6.24}, {"member": "2 Nb for Hf", "note": "As the cell repeats, its added Mg and Nb atoms form endless sheets of sites under 4 Å apart.", "r²SCAN+rVV10": 3.49, "PBEsol": 3.07, "LDA": 3.05, "HSE06": 4.55, "dielectric-dependent hybrid": 5.02}, {"member": "2 Ta for Hf", "note": "As the cell repeats, its added Mg and Ta atoms form endless sheets of sites under 4 Å apart.", "r²SCAN+rVV10": 4.0, "PBEsol": 3.48, "LDA": 3.43, "HSE06": 5.06, "dielectric-dependent hybrid": 5.57}], "agreement": {"margin": 0.02, "all methods": {"on_each_member's_sign": {"agree": 5, "disagree": 0}, "on_each_pair's_order": {"agree": 9, "disagree": 1}}, "PBEsol against r²SCAN+rVV10": {"on_each_member's_sign": {"agree": 5, "disagree": 0}, "on_each_pair's_order": {"agree": 9, "disagree": 0, "too_close_to_tell": 1}, "mean_difference": -0.428, "mean_absolute_difference_as_percent_of_the_mean_size": 11.9, "mean_absolute_difference_in_changes_between_members_as_percent_of_their_mean_size": 15.5}, "LDA against r²SCAN+rVV10": {"on_each_member's_sign": {"agree": 5, "disagree": 0}, "on_each_pair's_order": {"agree": 9, "disagree": 1}, "mean_difference": -0.454, "mean_absolute_difference_as_percent_of_the_mean_size": 12.6, "mean_absolute_difference_in_changes_between_members_as_percent_of_their_mean_size": 18.1}, "HSE06 against r²SCAN+rVV10": {"on_each_member's_sign": {"agree": 5, "disagree": 0}, "on_each_pair's_order": {"agree": 10, "disagree": 0}, "mean_difference": 1.07, "mean_absolute_difference_as_percent_of_the_mean_size": 29.8, "mean_absolute_difference_in_changes_between_members_as_percent_of_their_mean_size": 6.0}, "dielectric-dependent hybrid against r²SCAN+rVV10": {"on_each_member's_sign": {"agree": 5, "disagree": 0}, "on_each_pair's_order": {"agree": 9, "disagree": 0, "too_close_to_tell": 1}, "mean_difference": 1.59, "mean_absolute_difference_as_percent_of_the_mean_size": 44.1, "mean_absolute_difference_in_changes_between_members_as_percent_of_their_mean_size": 7.4}}}]}